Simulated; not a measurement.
{"material": "amorphous SiO₂/largely crystalline HfO₂ with an oxide layer of 50% Ti and 50% U", "family": "dipole layers between amorphous silica and largely crystalline hafnia", "design": {"dopant": "U", "codopant": "Ti", "share": 50}, "added_cations_1e14_per_cm2": {"Ti": 3.63, "U": 3.63}, "method": "Learned potentials made this structure. NEP89 quenched the two films, and PET-MAD relaxed them, and then, with every mass set to 25 u, melted the middle of the stack at 5000 K, held it at 3200 K for 4.5 ps, cooled it to 1400 K in 9 ps and then to 100 K, and relaxed it. r²SCAN at 500 eV (PAW, Γ point, dipole correction) then relaxed it for up to 12 steps, towards 0.12 eV/Å. Atoms tagged 0 stayed where the potentials put them, and those tagged 2 moved as one body. The undoped stacks' and crystalline oxides' values were calculated beforehand in the DFT code, with the same PAW files. A threshold shift is the vacuum step of a blank, which is the same stack with a layer of HfO₂, less this stack's.", "check_against_measurements": "This method missed its check: for six elements, differences between mean shifts were 0.32 V off, where 0.25 was allowed and predicting no change gives 0.44. That supports a large change's direction, and not its size. The other quantities are unchecked. Measured with Ti alone, in other stacks: about +0.25 V for 1 nm of its oxide (Maeng et al., Applied Physics Letters 96, 082905, 2010). No measured shift was compared for U.", "limits": "There is no silicon channel, gate metal or fixed charge, and the layer was put at the interface by hand. The potentials have no explicit long-range electrostatics. PET-MAD's energies favour large dipoles more than r²SCAN's do, so it probably exaggerates differences between layers. The slab's free faces can set its gap. The melt's height is fixed by an assumed volume for each oxide, which the added thickness mostly repeats.", "note": "This is one small glass. Its step scatters from glass to glass by 0.6 to 1.2 V, depending on the layer, so only the mean of many is a prediction. A state's shares are as the DFT code divides it among the atoms, and another division would give other shares.", "zero_of_the_shifts": "The blank only adds HfO₂ to HfO₂, which should shift nothing, yet its vacuum step lies 0.26 ± 0.05 V from that of the stack with no layer, for an unknown cause. So the zero of these shifts is unsure by about that much, and those from the blank were mostly more negative than the measured ones. This layer's mean shift is negative from the blank and positive from the stack with no layer, so the calculation doesn't show which way it moves a threshold.", "threshold_shift_of_all_cells_V": {"mean": -0.193, "standard_error": 0.068, "cells": 116, "mean_from_the_stack_with_no_layer": 0.072}, "r2SCAN": {"vacuum_step_hafnia_less_silica_eV": -0.996, "slab_gap_eV": 1.938, "highest_filled_state_shares": {"O": 0.93, "Si": 0.01, "Hf": 0.03, "U": 0.03, "Ti": 0.0}, "lowest_empty_state_shares": {"O": 0.09, "Si": 0.0, "Hf": 0.0, "U": 0.9, "Ti": 0.01}, "threshold_shift_V": -0.553, "largest_force_left_eV_per_angstrom": 0.356, "dopants": {"Ti": {"effective_coordination_number": 3.93, "oxygen_bond_angstrom": 1.85, "share_of_its_oxygens_on_Si": 0.53, "share_of_its_oxygens_on_Hf": 0.35}, "U": {"effective_coordination_number": 4.7, "oxygen_bond_angstrom": 2.023, "share_of_its_oxygens_on_Si": 0.19, "share_of_its_oxygens_on_Hf": 0.57}}, "Si_O_Si_bridges": 41, "oxygens_on_one_Si": 15, "O_O_bonds": 0}, "structure_from_the_learned_potentials": {"cell_angstrom": [10.5, 10.5, 30.0], "elements": "O O Si O O O O O O O Si O O O Si Si O O Si Si O O Si Si O O Si O Si Si O Si Si Si Si Si O Si Si O Si O Si O O O O O Si O O O O O O Si O O O O O O O Si O O Si O O O O O Hf O O Hf O O O O O Hf Hf Hf O Hf O O O O Hf O O O Hf O O Hf Hf O O O O O O O Hf O O O Hf Hf Hf O O O O O O O O Hf O O O Hf Hf Hf O Hf O Hf O O Hf O O O O Hf Hf Hf O O U U O O O O U O O U O O O O O O Ti O O O O O Ti O O Ti O Ti", "tags": "0101110100101101000010010111110001110000000001010000111101111101111110002112122122111122222122111122112112122111211221212211211212222112112212211111111111111111111111111111", "positions_angstrom": [[8.918, 8.432, 8.464], [10.012, 2.822, 15.872], [9.775, 1.052, 7.23], [7.88, 10.033, 10.202], [9.843, 8.205, 10.837], [5.668, 0.379, 11.206], [4.837, 8.443, 8.062], [3.468, 2.461, 18.948], [6.283, 1.078, 8.678], [0.777, 1.049, 6.643], [0.956, 8.464, 10.875], [5.702, 6.305, 5.633], [1.15, 9.875, 10.079], [5.034, 6.641, 10.067], [7.134, 6.383, 6.506], [9.282, 3.25, 14.446], [3.78, 4.45, 5.378], [2.109, 9.531, 5.518], [1.842, 8.138, 6.359], [5.511, 2.351, 8.032], [1.163, 8.648, 12.502], [2.535, 3.349, 7.332], [4.111, 5.93, 6.029], [8.008, 3.761, 10.502], [6.579, 3.515, 7.809], [3.458, 7.601, 19.106], [0.597, 0.916, 9.992], [3.298, 5.853, 12.066], [8.766, 1.527, 20.125], [8.485, 8.54, 10.002], [4.159, 5.885, 7.653], [8.142, 3.76, 7.531], [2.794, 3.078, 8.901], [9.803, 0.76, 12.87], [2.23, 5.638, 10.856], [10.162, 4.969, 12.486], [8.94, 2.442, 6.931], [2.239, 0.499, 6.216], [9.228, 8.556, 6.873], [8.087, 7.658, 6.104], [5.133, 6.892, 8.496], [8.111, 5.044, 6.506], [3.501, 2.99, 6.068], [4.367, 2.756, 9.101], [4.866, 2.257, 6.558], [9.089, 9.818, 12.921], [2.849, 6.98, 5.71], [6.748, 4.759, 10.623], [3.508, 9.333, 8.391], [3.264, 0.193, 7.497], [6.653, 6.576, 8.048], [2.259, 8.384, 7.928], [7.475, 7.411, 10.545], [2.679, 1.919, 14.933], [0.666, 0.613, 13.805], [4.289, 10.056, 11.382], [0.204, 7.961, 6.416], [2.599, 4.531, 9.707], [7.554, 2.199, 10.643], [5.992, 6.403, 12.493], [0.896, 5.023, 11.494], [8.927, 1.907, 13.599], [8.663, 4.085, 9.042], [6.862, 0.794, 10.189], [3.701, 9.752, 9.912], [9.012, 4.144, 11.694], [6.378, 6.29, 10.947], [1.783, 1.964, 9.563], [10.104, 0.732, 19.478], [9.102, 10.183, 6.621], [2.8, 1.732, 5.285], [9.939, 0.973, 8.85], [10.361, 8.09, 24.288], [5.163, 10.479, 21.032], [9.402, 2.836, 18.902], [6.86, 2.842, 24.29], [1.641, 5.184, 21.054], [1.613, 4.135, 24.662], [3.36, 1.367, 22.901], [6.848, 7.297, 19.209], [10.359, 9.342, 22.704], [3.361, 2.841, 24.288], [1.85, 1.062, 19.261], [10.398, 9.236, 20.356], [10.015, 7.929, 18.582], [8.701, 6.473, 19.111], [8.611, 1.696, 24.715], [3.36, 6.618, 22.903], [6.862, 6.617, 22.902], [8.609, 9.385, 24.662], [8.611, 5.505, 23.19], [8.465, 0.09, 21.018], [10.362, 6.619, 22.899], [1.61, 1.694, 24.713], [0.387, 8.882, 16.957], [4.177, 9.805, 14.616], [3.205, 0.452, 12.201], [10.355, 3.983, 20.562], [3.361, 8.091, 24.29], [5.11, 1.695, 24.714], [1.465, 7.904, 20.621], [5.988, 4.448, 18.924], [10.36, 1.368, 22.902], [9.599, 0.084, 16.899], [7.239, 1.93, 19.575], [5.111, 6.945, 24.714], [5.079, 6.41, 19.404], [6.86, 9.34, 22.706], [10.36, 4.092, 22.708], [3.28, 5.053, 19.049], [6.896, 8.909, 20.61], [4.525, 3.98, 17.496], [6.862, 8.09, 24.289], [8.757, 8.036, 20.704], [7.77, 7.256, 15.208], [5.106, 4.136, 24.663], [8.607, 4.137, 24.664], [8.792, 2.692, 21.269], [6.861, 1.368, 22.903], [2.713, 4.113, 16.486], [8.613, 6.944, 24.715], [5.11, 0.254, 23.19], [6.621, 10.0, 18.954], [1.465, 2.689, 20.508], [3.36, 4.091, 22.705], [3.299, 3.761, 20.627], [6.782, 3.711, 20.65], [1.609, 0.255, 23.187], [5.08, 5.21, 21.101], [5.11, 5.505, 23.19], [5.11, 9.385, 24.663], [8.609, 0.256, 23.19], [6.86, 4.09, 22.707], [8.104, 5.694, 17.384], [3.338, 8.988, 20.608], [1.609, 9.386, 24.661], [1.691, 10.469, 21.058], [8.471, 5.191, 20.795], [3.361, 9.34, 22.705], [10.361, 2.841, 24.29], [1.692, 6.508, 19.13], [1.61, 5.505, 23.19], [1.609, 6.945, 24.715], [5.451, 2.044, 17.491], [2.499, 10.38, 14.101], [6.881, 5.768, 15.687], [2.062, 9.669, 16.017], [8.109, 4.281, 14.61], [0.002, 5.343, 19.059], [2.766, 7.449, 14.535], [5.316, 1.026, 19.159], [1.245, 1.889, 17.42], [5.078, 2.641, 20.863], [3.688, 7.852, 16.152], [3.532, 10.38, 19.106], [4.844, 8.812, 17.117], [10.368, 1.239, 11.409], [5.816, 4.174, 15.909], [5.097, 7.939, 20.918], [1.183, 9.724, 18.626], [1.612, 2.942, 15.827], [9.687, 6.425, 12.981], [5.088, 6.844, 14.749], [1.69, 7.216, 17.201], [10.375, 8.356, 15.03], [4.873, 6.102, 17.275], [9.983, 8.212, 13.36], [4.376, 8.644, 12.19], [1.808, 7.178, 10.348], [9.898, 1.722, 17.44], [0.094, 3.996, 13.762], [4.341, 7.017, 13.035]]}, "structure_after_r2SCAN": {"cell_angstrom": [10.5, 10.5, 30.0], "elements": "O O Si O O O O O O O Si O O O Si Si O O Si Si O O Si Si O O Si O Si Si O Si Si Si Si Si O Si Si O Si O Si O O O O O Si O O O O O O Si O O O O O O O Si O O Si O O O O O Hf O O Hf O O O O O Hf Hf Hf O Hf O O O O Hf O O O Hf O O Hf Hf O O O O O O O Hf O O O Hf Hf Hf O O O O O O O O Hf O O O Hf Hf Hf O Hf O Hf O O Hf O O O O Hf Hf Hf O O U U O O O O U O O U O O O O O O Ti O O O O O Ti O O Ti O Ti", "tags": "0101110100101101000010010111110001110000000001010000111101111101111110002112122122111122222122111122112112122111211221212211211212222112112212211111111111111111111111111111", "positions_angstrom": [[8.918, 8.432, 8.464], [9.722, 3.0, 15.794], [9.775, 1.052, 7.23], [7.826, 10.031, 10.18], [9.773, 8.224, 10.859], [5.644, 0.461, 11.214], [4.837, 8.443, 8.062], [3.292, 2.726, 18.767], [6.283, 1.078, 8.678], [0.777, 1.049, 6.643], [0.886, 8.478, 10.926], [5.702, 6.305, 5.633], [1.124, 9.857, 10.064], [5.038, 6.62, 10.072], [7.134, 6.383, 6.506], [9.154, 3.308, 14.297], [3.78, 4.45, 5.378], [2.109, 9.531, 5.518], [1.842, 8.138, 6.359], [5.511, 2.351, 8.032], [1.061, 8.788, 12.516], [2.535, 3.349, 7.332], [4.111, 5.93, 6.029], [8.041, 3.769, 10.511], [6.579, 3.515, 7.809], [3.241, 7.892, 18.967], [0.596, 0.908, 9.99], [3.314, 5.955, 12.045], [8.571, 1.845, 19.926], [8.44, 8.542, 9.996], [4.159, 5.885, 7.653], [8.142, 3.76, 7.531], [2.794, 3.078, 8.901], [9.694, 0.79, 12.829], [2.264, 5.629, 10.839], [10.33, 4.885, 12.428], [8.94, 2.442, 6.931], [2.239, 0.499, 6.216], [9.228, 8.556, 6.873], [8.087, 7.658, 6.104], [5.133, 6.892, 8.496], [8.111, 5.044, 6.506], [3.501, 2.99, 6.068], [4.367, 2.756, 9.101], [4.866, 2.257, 6.558], [8.98, 9.861, 12.87], [2.849, 6.98, 5.71], [6.789, 4.769, 10.703], [3.508, 9.333, 8.391], [3.264, 0.193, 7.497], [6.653, 6.576, 8.048], [2.259, 8.384, 7.928], [7.428, 7.426, 10.589], [2.525, 2.034, 14.756], [0.481, 0.73, 13.861], [4.255, 10.154, 11.354], [0.204, 7.961, 6.416], [2.664, 4.576, 9.645], [7.572, 2.21, 10.643], [5.942, 6.378, 12.569], [1.097, 4.751, 11.501], [8.769, 1.967, 13.475], [8.663, 4.085, 9.042], [6.851, 0.819, 10.189], [3.701, 9.798, 9.892], [9.118, 4.144, 11.642], [6.351, 6.285, 11.002], [1.781, 1.972, 9.569], [9.882, 0.988, 19.279], [9.102, 10.183, 6.621], [2.8, 1.732, 5.285], [9.939, 0.973, 8.85], [10.151, 8.41, 24.097], [4.969, 10.778, 20.834], [9.242, 3.118, 18.74], [6.651, 3.162, 24.099], [1.438, 5.483, 20.846], [1.404, 4.456, 24.471], [3.151, 1.687, 22.709], [6.624, 7.628, 19.009], [10.149, 9.662, 22.513], [3.151, 3.161, 24.097], [1.664, 1.358, 19.074], [10.186, 9.524, 20.202], [9.766, 8.269, 18.413], [8.466, 6.808, 18.848], [8.401, 2.017, 24.523], [3.151, 6.938, 22.711], [6.652, 6.937, 22.711], [8.4, 9.706, 24.471], [8.401, 5.825, 22.998], [8.25, 0.414, 20.836], [10.152, 6.94, 22.707], [1.4, 2.015, 24.521], [0.248, 9.124, 16.846], [4.026, 9.952, 14.501], [3.131, 0.538, 12.13], [10.129, 4.291, 20.358], [3.151, 8.411, 24.098], [4.901, 2.015, 24.523], [1.246, 8.194, 20.469], [5.836, 4.799, 18.7], [10.15, 1.688, 22.71], [9.44, 0.273, 16.712], [7.048, 2.268, 19.362], [4.902, 7.265, 24.523], [4.881, 6.718, 19.248], [6.65, 9.661, 22.514], [10.15, 4.412, 22.517], [3.098, 5.304, 18.859], [6.684, 9.222, 20.431], [4.4, 4.307, 17.239], [6.652, 8.41, 24.098], [8.532, 8.32, 20.515], [8.01, 7.437, 14.312], [4.897, 4.456, 24.472], [8.398, 4.457, 24.473], [8.58, 3.002, 21.087], [6.651, 1.688, 22.711], [2.587, 4.26, 16.209], [8.403, 7.265, 24.523], [4.901, 0.575, 22.998], [6.451, 10.363, 18.782], [1.258, 3.0, 20.294], [3.151, 4.411, 22.513], [3.096, 4.036, 20.44], [6.596, 4.039, 20.456], [1.4, 0.576, 22.996], [4.885, 5.495, 20.907], [4.901, 5.826, 22.999], [4.9, 9.705, 24.471], [8.4, 0.576, 22.998], [6.651, 4.41, 22.515], [7.92, 6.331, 16.935], [3.12, 9.301, 20.432], [1.399, 9.706, 24.469], [1.49, 10.782, 20.875], [8.24, 5.5, 20.548], [3.151, 9.66, 22.514], [10.151, 3.161, 24.099], [1.508, 6.753, 19.027], [1.4, 5.826, 22.999], [1.4, 7.265, 24.523], [5.258, 2.389, 17.26], [2.329, 10.474, 13.991], [6.948, 6.111, 15.093], [1.977, 9.862, 15.926], [8.072, 4.462, 14.275], [-0.239, 5.679, 18.862], [2.801, 7.482, 14.443], [5.12, 1.352, 18.96], [1.069, 2.101, 17.2], [4.891, 2.931, 20.647], [3.6, 8.092, 16.14], [3.343, 10.689, 18.933], [4.687, 9.175, 17.071], [10.358, 1.242, 11.402], [5.723, 4.726, 15.642], [4.896, 8.239, 20.748], [1.028, 9.983, 18.494], [1.441, 3.126, 15.544], [10.049, 6.378, 12.882], [5.236, 7.419, 14.712], [1.526, 7.457, 17.09], [10.351, 8.492, 14.938], [4.531, 6.419, 17.131], [9.752, 8.179, 13.362], [4.348, 8.726, 12.137], [1.687, 7.14, 10.408], [9.731, 1.894, 17.303], [0.127, 3.894, 13.748], [4.252, 7.175, 13.053]]}, "run_times": ["melt and quench of 2 cells with the learned potential PET-MAD, 64 runs (172 atoms): 2,239 to 7,518 s each on 4 vCPUs (AMD EPYC, Intel Xeon).", "r²SCAN relaxation, 127 runs (172 atoms): 419 to 7,161 s each on 16 vCPUs (AMD EPYC, Intel Xeon).", "HSE06 single point, 3 runs (172 atoms): 728 to 854 s each on 16 vCPUs (AMD EPYC)."]}